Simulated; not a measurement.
{"formula": "V2GeC", "space_group": "P6_3/mmc", "property": "formation and cohesive energy", "units": {"formation energy": "eV per atom", "cohesive energy": "eV per atom"}, "notes": ["These energies are for 0 K, without zero-point motion, and without spin–orbit coupling unless their method names it.", "The starting structure is a calculated one from the Materials Project, with 8 atoms in the primitive cell.", "Each ground state has the lowest of a few collinear magnetic orders, which needn't be the real crystal's.", "A method without structure_from relaxed the crystal itself. Its time sums all of its runs on this crystal, with any search of magnetic orders. A method with structure_from starts from that ground state, whose runs its time leaves out, and so does one with relaxed_again_from, which then relaxes the crystal by its own method. Runs on elements and free atoms, which many crystals share, are mostly left out too. Machines differ, so like runs' times can differ severalfold. K-points are counted before symmetry."], "calculated": {"the local density approximation": [{"method": "LDA", "program": "our DFT code", "notes": ["Its PAW files were made for PBE, and in tests two programs' LDA formation energies typically differed by 0.01 eV per atom, and by 0.02 in oxides."], "values": {"formation energy": -0.589}, "magnetic_order": "none", "vCPU_hours": 0.083, "longest_run": "Our DFT code, LDA single point (16 atoms, 216 k-points, spin-polarised, light settings): 11 s on 4 vCPUs (AMD EPYC)"}], "GGAs": [{"method": "BLYP", "program": "our DFT code", "values": {"formation energy": -0.376}, "magnetic_order": "none", "vCPU_hours": 0.088, "longest_run": "Our DFT code, BLYP single point (16 atoms, 216 k-points, spin-polarised, light settings): 17 s on 4 vCPUs (AMD EPYC)"}, {"method": "PBE", "program": "our DFT code", "values": {"formation energy": -0.497}, "magnetic_order": "none", "vCPU_hours": 0.091, "longest_run": "Our DFT code, PBE single point (16 atoms, 216 k-points, spin-polarised, light settings): 12 s on 4 vCPUs (AMD EPYC)"}, {"method": "PBEsol", "program": "our DFT code", "values": {"formation energy": -0.577}, "magnetic_order": "none", "vCPU_hours": 0.073, "longest_run": "Our DFT code, PBEsol single point (16 atoms, 216 k-points, spin-polarised, light settings): 8 s on 4 vCPUs (AMD EPYC)"}, {"method": "revPBE", "program": "our DFT code", "values": {"formation energy": -0.469}, "magnetic_order": "none", "vCPU_hours": 0.078, "longest_run": "Our DFT code, revPBE single point (16 atoms, 216 k-points, spin-polarised, light settings): 9 s on 4 vCPUs (AMD EPYC)"}, {"method": "RPBE", "program": "our DFT code", "values": {"formation energy": -0.459}, "magnetic_order": "none", "vCPU_hours": 0.078, "longest_run": "Our DFT code, RPBE single point (16 atoms, 216 k-points, spin-polarised, light settings): 8 s on 4 vCPUs (AMD EPYC)"}], "GGAs with dispersion forces": [{"method": "BEEF-vdW", "program": "VASP 6.6.1", "values": {"formation energy": -0.45}, "magnetic_order": "none"}, {"method": "optB86b-vdW", "program": "VASP 6.6.1", "values": {"formation energy": -0.55}, "magnetic_order": "none"}, {"method": "optB88-vdW", "program": "VASP 6.6.1", "values": {"formation energy": -0.509}, "magnetic_order": "none"}, {"method": "PBE+D3", "program": "our DFT code", "values": {"formation energy": -0.537}, "magnetic_order": "none", "vCPU_hours": 0.079, "longest_run": "Our DFT code, PBE+D3 single point (16 atoms, 216 k-points, spin-polarised, light settings): 8 s on 4 vCPUs (AMD EPYC)"}, {"method": "rev-vdW-DF2", "program": "VASP 6.6.1", "values": {"formation energy": -0.538}, "magnetic_order": "none"}, {"method": "revPBE+D3", "program": "our DFT code", "values": {"formation energy": -0.555}, "magnetic_order": "none", "vCPU_hours": 0.072, "longest_run": "Our DFT code, revPBE+D3 single point (16 atoms, 216 k-points, spin-polarised, light settings): 8 s on 4 vCPUs (AMD EPYC)"}, {"method": "rVV10", "program": "VASP 6.6.1", "values": {"formation energy": -0.402}, "magnetic_order": "none"}, {"method": "vdW-DF-cx", "program": "VASP 6.6.1", "values": {"formation energy": -0.583}, "magnetic_order": "none"}, {"method": "vdW-DF2", "program": "VASP 6.6.1", "values": {"formation energy": -0.292}, "magnetic_order": "none"}, {"method": "vdW-DF3-opt2", "program": "VASP 6.6.1", "values": {"formation energy": -0.543}, "magnetic_order": "none"}], "meta-GGAs": [{"method": "LAK", "program": "VASP 6.6.1", "values": {"formation energy": -0.405}, "magnetic_order": "none", "notes_on_the_results": {"notes": ["Its formation energy is from bcc V (space group Im-3m, antiferromagnetic in LAK, unlike the real metal), Ge (space group Fd-3m) and graphite (space group P6_3/mmc)."]}}, {"method": "MS2", "program": "VASP 6.6.1", "values": {"formation energy": -0.525}, "magnetic_order": "none"}, {"method": "OFR2", "program": "VASP 6.6.1", "notes": ["In our tests this functional took one or more elements, which it isn't run on, to energies that seem too low by over 0.1 eV per atom. A compound could do the same."], "values": {"formation energy": -0.552}, "magnetic_order": "none"}, {"method": "revTPSS", "program": "VASP 6.6.1", "notes": ["In our tests this functional took one or more elements, which it isn't run on, to energies that seem too low by over 0.1 eV per atom. A compound could do the same."], "values": {"formation energy": -0.599}, "magnetic_order": "none"}, {"method": "r²SCAN", "program": "our DFT code", "values": {"formation energy": -0.536, "cohesive energy": 5.75}, "magnetic_order": "none", "vCPU_hours": 0.15, "longest_run": "Our DFT code, r²SCAN single point (8 atoms, 432 k-points, spin-polarised, light settings): 15 s on 4 vCPUs (Intel Xeon Platinum 8259CL)"}, {"method": "r²SCAN", "program": "VASP 6.6.1", "values": {"formation energy": -0.539, "cohesive energy": 5.73}, "magnetic_order": "none"}, {"method": "r²SCAN+D3", "program": "our DFT code", "values": {"formation energy": -0.554}, "magnetic_order": "none", "vCPU_hours": 0.15, "longest_run": "Our DFT code, r²SCAN+D3 single point (8 atoms, 432 k-points, spin-polarised, light settings): 14 s on 4 vCPUs (AMD EPYC)"}, {"method": "r²SCAN+D4", "program": "our DFT code", "values": {"formation energy": -0.564}, "magnetic_order": "none", "vCPU_hours": 0.14, "longest_run": "Our DFT code, r²SCAN+D4 single point (8 atoms, 432 k-points, spin-polarised, light settings): 10 s on 4 vCPUs (AMD EPYC)"}, {"method": "r²SCAN+rVV10", "program": "our DFT code", "values": {"formation energy": -0.564, "cohesive energy": 5.97}, "magnetic_order": "none", "vCPU_hours": 0.17, "longest_run": "Our DFT code, r²SCAN+rVV10 single point (8 atoms, 432 k-points, spin-polarised, light settings): 14 s on 4 vCPUs (AMD EPYC)"}, {"method": "r²SCAN-L", "program": "VASP 6.6.1", "notes": ["In our tests this functional took one or more elements, which it isn't run on, to energies that seem too low by over 0.1 eV per atom. A compound could do the same."], "values": {"formation energy": -0.482}, "magnetic_order": "none"}, {"method": "SCAN", "program": "VASP 6.6.1", "values": {"formation energy": -0.552}, "magnetic_order": "none", "notes_on_the_results": {"notes": ["Its formation energy is from bcc V (space group Im-3m, ferromagnetic in SCAN, unlike the real metal), Ge (space group Fd-3m) and graphite (space group P6_3/mmc)."]}}], "hybrid functionals": [{"method": "HSE06", "program": "our DFT code", "values": {"formation energy": -0.57}, "magnetic_order": "ferromagnetic, too faint to trust", "vCPU_hours": 1.9, "longest_run": "Our DFT code, HSE06 relaxation (8 atoms, 128 k-points, spin-polarised, 5 steps): 2.2 min on 16 vCPUs (AMD EPYC)", "notes_on_the_results": {"notes": ["Its formation energy is from bcc V (space group Im-3m, ferromagnetic in the lowest state that our search found in HSE06, unlike the real metal; the moments lower it by about 35 meV per atom), Ge (space group Fd-3m) and graphite (space group P6_3/mmc)."]}}, {"method": "HSE06+D3", "program": "our DFT code", "values": {"formation energy": -0.622}, "magnetic_order": "none", "vCPU_hours": 2.5, "longest_run": "Our DFT code, HSE06+D3 relaxation (8 atoms, 162 k-points, 5 steps): 4.3 min on 16 vCPUs (Intel Xeon)", "notes_on_the_results": {"notes": ["Its formation energy is from bcc V (space group Im-3m, ferromagnetic in the lowest state that our search found in HSE06+D3, unlike the real metal; the moments lower it by about 35 meV per atom), Ge (space group Fd-3m) and graphite (space group P6_3/mmc)."]}}, {"method": "HSEsol", "program": "our DFT code", "values": {"formation energy": -0.624}, "magnetic_order": "none", "vCPU_hours": 2.7, "longest_run": "Our DFT code, HSEsol relaxation (8 atoms, 128 k-points, spin-polarised, 5 steps): 4.3 min on 16 vCPUs (AMD EPYC)", "notes_on_the_results": {"notes": ["Its formation energy is from bcc V (space group Im-3m, ferromagnetic in the lowest state that our search found in HSEsol, unlike the real metal), Ge (space group Fd-3m) and graphite (space group P6_3/mmc)."]}}, {"method": "PBE0", "program": "our DFT code", "values": {"formation energy": -0.571}, "magnetic_order": "none", "vCPU_hours": 1.2, "longest_run": "Our DFT code, PBE0 single point (8 atoms, 128 k-points, spin-polarised): 98 s on 16 vCPUs (AMD EPYC)", "notes_on_the_results": {"notes": ["Its formation energy is from bcc V (space group Im-3m, ferromagnetic in the lowest state that our search found in PBE0, unlike the real metal), Ge (space group Fd-3m) and graphite (space group P6_3/mmc)."]}}, {"method": "r²SCAN0", "program": "our DFT code", "values": {"formation energy": -0.566}, "magnetic_order": "none", "vCPU_hours": 15, "longest_run": "Our DFT code, r²SCAN0 single point (8 atoms, 363 k-points, spin-polarised): 14 min on 16 vCPUs (Intel Xeon)", "notes_on_the_results": {"notes": ["Its formation energy is from bcc V (space group Im-3m, ferromagnetic in the lowest state that our search found in r²SCAN0, unlike the real metal), Ge (space group Fd-3m) and graphite (space group P6_3/mmc)."]}}]}, "without_a_value": [{"methods": ["AM05 in VASP"], "why": "It ran, and gave no value of this that we count. Its report says: Elemental C couldn't be calculated in AM05, so there is no formation energy."}, {"methods": ["PBE+U in our DFT code"], "why": "Our set-up doesn't run it: PBE+U's Hubbard U and elements' energies were fitted to oxides, and don't hold in an alloy."}, {"methods": ["B3LYP in our DFT code", "r²SCANh in our DFT code"], "why": "It gave no result. The electrons did not reach self-consistency."}]}